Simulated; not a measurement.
{"material": "amorphous Si₅₁B₂₅Zn₂₄ oxide", "nominal_atomic_percent": {"B": 9.49, "O": 62.05, "Si": 19.35, "Zn": 9.11}, "how_its_cells_were_made": "The learned potential PET-MAD-S 1.6 cooled 6 melts of about 101 atoms (starting temperature 4100 to 4400 K) at 110 to 120 K/ps, with its pressure corrected to DFT's, to 45% of their starting temperature, and then to 300 K in a few ps. VASP, in r²SCAN+rVV10 without spin, then relaxed each glass's atoms and volume at 0 K. Springs kept the hot anions from pairing. So fast a quench leaves more disorder than a real glass has, and the composition may really crystallise or unmix.", "cell": "Number 1 of 6. One cell's values scatter about the glass's.", "atoms_in_the_cell": {"B": 10, "O": 62, "Si": 19, "Zn": 9}, "structure": {"method": "A learned potential's quench, last relaxed in r²SCAN+rVV10 by our DFT code.", "cubic_cell_side_angstrom": 10.919, "positions_angstrom": {"B": [[4.31, 9.09, 0.26], [2.46, 3.86, 9.67], [5.21, 0.66, 3.98], [0.93, 1.99, 5.32], [8.44, 3.1, 2.6], [3.36, 1.51, 5.34], [1.49, 5.35, 2.43], [4.44, 3.07, 6.78], [4.94, 0.31, 10.44], [10.69, 3.93, 6.45]], "O": [[3.72, 2.84, 5.6], [5.51, 1.51, 10.61], [4.94, 10.27, 0.54], [2.7, 5.53, 1.84], [4.62, 4.32, 7.23], [5.68, 5.65, 3.75], [8.62, 1.47, 10.58], [9.76, 3.42, 2.51], [4.14, 6.52, 8.52], [7.36, 5.93, 5.72], [6.02, 8.83, 7.63], [1.09, 8.63, 2.44], [5.17, 1.8, 3.23], [7.56, 3.92, 3.24], [7.98, 10.38, 1.32], [10.52, 9.36, 9.34], [2.04, 0.0, 1.82], [6.66, 2.73, 5.63], [7.04, 8.35, 2.55], [6.08, 10.58, 3.73], [0.4, 6.16, 2.26], [6.82, 0.2, 6.56], [8.41, 9.57, 4.43], [9.54, 8.16, 1.81], [7.89, 5.7, 0.7], [3.21, 8.69, 0.91], [4.79, 8.35, 10.11], [9.96, 0.85, 8.5], [2.4, 2.94, 8.72], [1.06, 2.39, 1.53], [1.51, 10.85, 8.11], [4.66, 5.96, 0.18], [7.61, 10.57, 8.96], [9.74, 4.34, 5.56], [10.17, 7.75, 5.39], [3.48, 9.31, 3.44], [8.57, 9.15, 6.96], [1.3, 4.27, 3.26], [2.31, 5.67, 6.92], [0.67, 7.15, 8.38], [2.05, 1.16, 5.48], [9.27, 6.88, 9.53], [10.87, 4.78, 7.52], [0.36, 2.0, 4.09], [5.03, 4.02, 1.78], [3.2, 3.73, 10.83], [3.09, 9.05, 6.7], [4.2, 10.9, 9.3], [10.25, 0.52, 1.63], [7.94, 1.94, 2.05], [0.86, 0.58, 10.45], [0.47, 7.57, 0.06], [10.7, 10.29, 5.7], [6.61, 6.43, 9.39], [7.68, 2.14, 8.1], [5.02, 2.01, 7.42], [4.29, 0.56, 5.02], [1.78, 5.07, 9.5], [4.62, 6.54, 5.91], [0.55, 2.8, 6.34], [6.05, 8.19, 4.83], [7.6, 8.23, 10.91]], "Si": [[1.19, 5.64, 8.1], [0.14, 7.63, 1.64], [10.65, 7.76, 9.56], [3.85, 4.79, 0.95], [6.58, 1.76, 6.93], [7.23, 9.83, 7.54], [0.36, 3.02, 2.85], [0.85, 0.83, 1.12], [6.94, 9.23, 3.92], [5.09, 6.79, 9.78], [8.44, 1.04, 9.03], [8.1, 8.78, 1.4], [9.53, 9.21, 5.62], [3.91, 5.77, 7.13], [8.74, 0.84, 1.14], [0.24, 10.84, 9.07], [2.5, 9.4, 2.22], [6.02, 6.54, 5.06], [7.88, 6.71, 10.38]], "Zn": [[1.45, 9.89, 6.38], [7.91, 4.04, 5.21], [6.67, 5.42, 2.06], [9.31, 6.25, 5.84], [4.28, 9.36, 8.13], [2.87, 1.19, 8.81], [5.61, 2.1, 1.4], [5.47, 3.62, 3.85], [4.03, 8.88, 5.13]]}}, "density": {"method": "The volume that VASP's r²SCAN+rVV10 gave after the learned potential's quench.", "known_error": "It was 4% from the measured density (root mean square) in 45 oxide glasses and dense films.", "g_per_cm3": 2.83}, "thermal_conductivity": {"method": "Calculated by the harmonic theory of Allen and Feldman, in r²SCAN+rVV10 without spin, by our plane-wave PAW DFT code. That relaxed the cell's atoms again at its volume, to 0.003 eV/Å, and found its force constants by perturbation theory, at 500 eV and Γ. They were interpolated to 4×4×4 wavevectors, with the long-ranged forces of the Born charges. A mode's diffusivity sums its couplings to the others by the heat flux, and we gave that sum's delta function a Gaussian's standard deviation of 1.5 meV, which is four spacings of the lower half of the modes. The modes have Bose–Einstein statistics, and the structure is frozen at every temperature. Anharmonicity, the long free paths of sound waves, any electrons' heat and a film's interfaces are left out.", "known_error": "It usually reads low, and it failed its check on films. For about 55 bulk oxide glasses at room temperature, it gave a median 0.8 of the measured value, and 0.65 to 1.1 for eight in ten. About a quarter of those were measured as diffusivities, which we multiplied by our own heat capacities. For 19 oxide and nitride films the median was 0.8 too, but that range was 0.5 to 1.6, and it predicted the changes between one laboratory's films no better than assuming none. In–Zn and In–Ga–Zn oxides read 0.45 to 0.75, and no oxide of Hf or Zr could be checked. Other temperatures are nearly unchecked, and the cold values can be much lower still, as Si₃N₄'s was at 100 K.", "at_300_k_w_per_m_k": 0.708, "along_x_y_and_z_at_300_k_w_per_m_k": [0.717, 0.752, 0.656], "by_temperature_w_per_m_k": {"100 K": 0.385, "150 K": 0.511, "200 K": 0.598, "250 K": 0.661, "300 K": 0.708, "400 K": 0.775, "500 K": 0.818, "600 K": 0.847}}, "dielectric_response": {"method": "Perturbation theory in r²SCAN+rVV10 by our DFT code, on a shifted 2×2×2 mesh, with the ions' part from the harmonic modes at Γ. One soft mode can dominate that part in a cell.", "known_error": "These weren't themselves checked against measurements. In 356 oxide cells both constants were a median 2% above those of a method in VASP, whose static constant erred by about 25% against measured oxides. That one was 1.6 to 1.8 times too high for five of nine films with much La or Zr, and only 0.4 to 0.6 of the four highest measured constants, those of Nb₂O₅, SrTa₂O₆, LaLuO₃ and a bismuth borate.", "electronic_dielectric_constant": 2.47, "static_dielectric_constant": 6.31, "mean_born_charges_e": {"B": 2.27, "O": -1.66, "Si": 3.27, "Zn": 1.99}}, "run_times": ["r²SCAN+rVV10 relaxation, perturbation theory with a field and Allen–Feldman sums in our DFT code (100 atoms): 356 s on 16 vCPUs (AMD EPYC)."]}